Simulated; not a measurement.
{"formula": "Cu2Si2As3P", "space_group": "C2", "property": "orbital make-up of the electronic states", "method": {"name": "r²SCAN, with Löwdin's projections of the states", "program": "our DFT code", "known_error": "In our tests on 61 crystals, our DFT code and VASP agreed within 0.05 eV on a centre and 1 point on a share nine times in ten, but another choice of orbitals often changes a share by 10 to 60% of itself, and typically moves a centre by 0.1 eV, or by 0.3 for an early metal's d and 0.7 for a metal's p."}, "notes": ["Our DFT code projects the states on free atoms' orbitals, made orthogonal by Löwdin's method, and our own script averages over energy, so counts and shares are approximate.", "A shell's centre is the mean energy of the middle 80% of its filled states, over all its element's atoms, and its marks are the means around their 10% and 90% points. Its count includes its share of the bonds, so a formally empty shell has one too.", "Energies are from the Fermi level, and states are counted down to −12 eV, or −17 for Si 3p, As 4s, As 4p and P 3p. A shell may have gaps between its marks, so its centre is a mean and needn't be a level. Weight in a distant band can pull a mark far out, and the centre too.", "Densities of states are of both spins, and are converged to about 5%, except beside narrow peaks and in dips. Those at the Fermi level are averaged over about 0.1 eV, so beside a steep edge they take in its tail.", "The rest of the states lies in shells that aren't named, such as most elements' outer s, or in no orbital, as between the atoms. Most metals' empty p shells aren't projected on, so their neighbours' counts and shares take in part of that weight."], "structure": {"cell": {"a": 11.76, "b": 5.566, "c": 5.33, "beta": 115.96}, "sites": [["Cu", "4c", 0.1161, 0, 0.8551], ["Si", "4c", 0.1247, 0.518, 0.3803], ["As", "2a", 0, 0.2647, 0], ["As", "4c", 0.2493, 0.2653, 0.7608], ["P", "2b", 0, 0.7556, 0.5]], "relaxed_in": "r²SCAN", "starting_structure": "a calculated one from the Open Quantum Materials Database"}, "values": {"filled_shells": {"Cu 3d": {"electrons_per_atom": 9.6, "centre_eV": -3.0, "lower_mark_eV": -4.1, "upper_mark_eV": -1.6}, "Si 3p": {"electrons_per_atom": 2.5, "centre_eV": null, "lower_mark_eV": null, "upper_mark_eV": -1.6}, "As 4s": {"electrons_per_atom": 1.6, "centre_eV": -11.07, "lower_mark_eV": -12.9, "upper_mark_eV": -4.4}, "As 4p": {"electrons_per_atom": 3.7, "centre_eV": -3.31, "lower_mark_eV": -6.6, "upper_mark_eV": -0.6}, "P 3p": {"electrons_per_atom": 3.8, "centre_eV": -3.65, "lower_mark_eV": -6.9, "upper_mark_eV": -0.8}}, "states_at_the_fermi_level_per_eV_per_atom": 0.51, "mean_states_per_eV_per_atom_in_ranges_from_the_fermi_level": {"−1.5 to 0 eV": 0.52, "−0.3 to 0 eV": 0.49, "0 to 0.3 eV": 0.53, "0 to 1.5 eV": 0.17}, "shares_at_the_fermi_level_percent": {"As 4p": 52, "Cu 3d": 20, "P 3p": 14, "Si 3p": 6, "As 4s": 2, "the rest": 7}, "states_at_the_fermi_level_per_eV_per_atom_of_its_element": {"Cu 3d": 0.4, "Si 3p": 0.13, "As 4s": 0.03, "As 4p": 0.7, "P 3p": 0.55}}, "ground_state": {"method": "r²SCAN", "program": "our DFT code", "energy_above_hull_meV_per_atom": 51, "magnetic_order": "none"}, "notes_on_the_results": {"notes": ["Part of Si 3p lies far down, among the s bands, which pull its lower mark down to −11.6 eV, and can pull its centre too, which comes out at −5.07 eV, so neither is given as a value.", "Within 1.5 eV of the Fermi level the density of states, per eV and atom and averaged over about 0.1 eV, is highest (0.76) at the lower end of that range. Within 1.5 eV of the Fermi level it is lowest (0.000) at +1.35 eV."]}, "run_times": {"this_property": ["Our DFT code, r²SCAN single point with density of states (8 atoms, 392 k-points, 2,366-point k-mesh for the density of states): 59 s on 16 vCPUs (AMD EPYC)."]}}